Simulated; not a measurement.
{"formula": "Cd2GeSiAs4", "space_group": "I-4", "property": "self-trapping of a carrier as a small polaron", "of": {"carrier": "electron"}, "method": {"name": "r²SCAN+rVV10 supercell at one k-point, searched from several distortions in PBEsol, with the carrier's self-interaction avoided by taking its energy from an orbital of the distorted, neutral cell and its forces from a run with a twentieth of it", "program": "VASP 6.6.1, with our DFT code for the permittivities", "known_error": "In 34 cases in oxides and halides, of which only three were free holes, it agreed with measurement on whether a carrier traps itself."}, "notes": ["A starting distortion around a single atom was calculated for Ge and Cd, and for no other element.", "Only a few of the crystal's bonds and sites were distorted, so a trap elsewhere isn't ruled out."], "caution": "The crystal's structure or ground state is in some doubt; see the notes after the results.", "structure": {"cell": {"a": 5.927, "c": 11.061}, "sites": [["Cd", "2a", 0, 0, 0], ["Cd", "2c", 0, 0.5, 0.25], ["Ge", "2b", 0, 0, 0.5], ["Si", "2d", 0, 0.5, 0.75], ["As", "8g", 0.2158, 0.2557, 0.6278]], "relaxed_in": "r²SCAN+rVV10", "starting_structure": "a calculated one from the Open Quantum Materials Database"}, "values": {"trapping_energy_eV": 0.0}, "ground_state": {"method": "r²SCAN+rVV10", "program": "our DFT code", "energy_above_hull_meV_per_atom": 0, "magnetic_order": "none"}, "notes_on_the_results": {"notes": ["The supercell has 48 atoms, and its images lie 10.9 Å apart. In that cell, at one mean-value k-point, away from Γ, VASP relaxed three starting distortions with PBEsol, in which none bound the electron, and then the likeliest of them with r²SCAN+rVV10. In r²SCAN+rVV10, at that k-point, the undistorted cell's lowest empty orbital is 57% on As, 22% on Ge, 14% on Cd and 7% on Si, counting only what lies within spheres about the atoms, which would miss much of it if it is s-like.", "No self-trapped electron was found. From the likeliest starting structure it spread too far to count as localised in both functionals, even when the forces that it exerts on the atoms were artificially increased. So the trapping energy is given as 0. A large polaron, wider than the cell, isn't ruled out.", "The remaining notes are on the crystal's structure and ground state.", "At its size, the gap in r²SCAN+rVV10 is typically 20 to 40% too narrow, by our tests, and can be under half the real one."]}, "run_times": {"this_property": ["Our DFT code, r²SCAN single point, 2 runs (8 atoms): 8 s (4×4×4 k-mesh) and 16 s (200 k-points) on 4 vCPUs (AMD EPYC).", "Our DFT code, r²SCAN single point with band energies, 2 runs (8 atoms, 128 k-points): 13 s (bands at 3 k-points) and 30 s (bands at 97 k-points) on 4 vCPUs (AMD EPYC).", "Our DFT code, r²SCAN DFPT Γ-point phonons, permittivity and Born charges with their ground state (8 atoms, 200 k-points, further k-points of its own for the field's response): 2.4 min on 16 vCPUs (AMD EPYC).", "pydefect, finite-size charge corrections: 3 s on 4 vCPUs (AMD EPYC)."]}}